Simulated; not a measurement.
{"property": "core-level binding energies and their shifts (XPS)", "surface": "hydroxylated anatase TiO₂(001), with 4.7 terminal OH per nm²", "species": "NH3 (ammonia), adsorbed whole. Its N is bonded to 1 Ti of the surface.", "structure_from": "r²SCAN+rVV10 in our DFT code relaxed it, after a search with a learned potential. It's the lowest structure found in which the adsorbate stays whole, but the search also met a lower product of a reaction. In that functional it lies at -0.87 eV from the clean slab and the free adsorbate.", "series": ["Core levels after adsorption of the hydrides of C, N, O and F on hydroxylated anatase TiO₂(001), with 4.7 terminal OH per nm², changing the element", "Core levels after adsorption of ammonia and the methylamines on hydroxylated anatase TiO₂(001), with 4.7 terminal OH per nm², changing the number of methyl groups", "Core levels after adsorption of ammonia and the primary amines, RNH2, on hydroxylated anatase TiO₂(001), with 4.7 terminal OH per nm², changing the group R", "Core levels after adsorption of NHx on hydroxylated anatase TiO₂(001), with 4.7 terminal OH per nm², changing the number of H", "Core levels after adsorption of NH3 on hydroxylated crystalline oxides, changing the oxide", "Core levels after adsorption of NH3 on anatase TiO₂(001), changing how the surface is ended"], "slab": "The slab was cut from the bulk crystal, with 4 trilayers, of which the lowest 2 are held. Split water has opened every third row of its Ti–O–Ti bridges, at places that were sought with the learned potential PET-MAD and ranked in r²SCAN+rVV10. Its back has the same ending, which is held too. Here its cell has 15 H, 78 O, 36 Ti and N in all, on 1.28 nm², which makes 0.78 of the added species per nm². The spacing of the opened rows is this cell's, and the slab leaves out the real clean face's reconstruction. One OH in six gives no hydrogen bond.", "definition": "A binding energy is the energy that takes one electron out of that atom's core shell, with the other electrons relaxed and the nuclei held, as in the main line of an X-ray photoelectron spectrum (XPS). It counts from the clean face's vacuum level, with the substrate's own lines held where they are on the clean face, as spectra are aligned in practice. A measured spectrum counts from the sample's Fermi level, and so lies several eV lower, so it's the distances between the lines here, the substrate's included, that compare with one. A shift is this line less the other, so that a positive one is a higher binding energy. Its initial-state part is the change in the depth of the shell's Kohn–Sham level without a hole, and its final-state part is the rest, which is negative where the hole is better screened. Satellites, multiplets and vibrations are left out.", "method": "Plane-wave PAW DFT in VASP 6.6.1, in r²SCAN, HSE06 and PBEsol, all on that one structure, with a cutoff of 450 eV, real-space projectors, Gaussian smearing of 0.05 eV, a shifted 2×2 mesh, and the Coulomb kernel cut off across the vacuum. The PAW files are H, O, Ti_sv and N_GW. Each energy is the difference of two self-consistent total energies, with and without the hole (ΔSCF). The hole is spherical and has no spin, and the rest of the core is frozen. The runs have no spin. The electron leaves the slab. Our own classical correction turns the thin slab, with a hole in every cell, into a thick solid with one hole. It treats the hole as a charge in a layered dielectric (after Komsa and Pasquarello, Phys. Rev. Lett. 110, 095505, 2013), whose permittivity is the slab's own answer to a field in r²SCAN. With a hole the bands' fillings are held, with few or no empty bands, so VASP's warnings of too few bands and of their order are expected. The energy is minimised until a step gains under 3 meV, or for at most 16 steps (twice, if those still gain over 30), in PBEsol from the ground state's orbitals, and then in each other functional from the last one's. That aims at the state which grows out of the ground state, though where the hole pulls an empty level down, electrons can drift into it. HSE06 took one point of that mesh, plus r²SCAN's change from there to the whole mesh. Charges are Bader's, from critic2, and count the hole's own. They're only a rough guide to a shift, since a hole makes its atom's basin swell, and the border between two atoms of one element moves easily. So a species' gain of Bader electrons overstates what the hole draws from the slab, most of all where its atom is bonded to the surface. A bond here is a distance within about 0.4 Å of the sum of two covalent radii.", "scale": "The calculation gives only differences, so each functional is made to match one measured line of each element, which no shift depends on: N 1s at 405.52 eV in NH3 gas (as given by Jana and Herbert, 2023); Ti 2p3/2 at 453.8 eV from the Fermi level in titanium (as given by the X-Ray Data Booklet), with HSE06 made to match r²SCAN on TiCl4 gas instead; O 1s at 539.9 eV in H2O gas (as given by Ozaki et al., 2016). ", "known_errors": "Our lab check was on OH, water and small molecules on oxides, half of them on TiO₂. r²SCAN missed 14 measured shifts between two lines of one element in one sample by 0.30 eV on average, or 11% of their mean size (HSE06 by 0.31 eV and PBEsol by 0.29 eV), and by 1.1 at most, and had the right sign in 14 of the 14 of 0.2 eV or more. It missed 4 distances between lines of unlike elements by 0.34 eV on average, or 0.16% (HSE06 by 0.26 eV and PBEsol by 0.53 eV), and by 0.5 at most. That met our own marks. A transition metal's own line in a compound is less sure: r²SCAN missed 6 measured shifts of Ti, Cr, Fe and Co between gases by 0.45 eV on average, or 18% (HSE06 by 0.30 eV). The scale of Ti is set in a metallic crystal, and carries over to other materials less well. On such scales r²SCAN's binding energies of gases were off from measurements by -0.1 to +0.1 eV for Sn, -1.2 to -0.3 eV for Ti, -1.1 to -0.3 eV for Cr, +0.3 to +0.4 eV for Fe and +0.2 to +0.9 eV for Co (at most 0.3%), and no other element was tested. A distance between such a line and another element's has that error too, and shifts between like compounds should be surer. On the molecules by which we chose the PAW files, r²SCAN's shifts differed on average from those of all-electron PySCF, whose whole core relaxes, by 0.04 eV for N (1%; 8 molecules; 0.02 eV in the final-state part alone), 0.09 eV for Ti (3%; 3 molecules; 0.10 eV in the final-state part alone) and 0.03 eV for O (2%; 8 molecules; 0.05 eV in the final-state part alone). In tests on a few insulators and semiconductors, a line moved by 0.03 eV on average and 0.16 at most with the holes twice as far apart, at the same coverage (21 holes, in PBEsol); by 0.03 eV on average and 0.10 at most with a thicker slab (9 holes, in PBEsol); by 0.01 eV on average and 0.08 at most with a finer k-mesh (15 holes, in PBEsol); by 0.03 eV on average and 0.13 at most with a cutoff of 600 eV and exact projectors (9 holes, in r²SCAN). Between our thin slabs of one compound, the distance of the substrate's own lines from each other varies by up to about 0.4 eV (0.7 in SrTiO₃). No shift of a surface species from a free molecule was checked against measurements, and such a one also has the error of the face's vacuum level. The lines are for this coverage, and include the field of the species in the other cells. In three PBEsol tests outside metals, a quarter of the coverage moved a line by 0.14 to 0.37 eV, or 14 to 27% of the species' change to the vacuum level. A line also depends on its structure: bonds 0.02 Å shorter moved one molecule's Hf 4f by 0.22 eV.", "substrate": {"about": "Its own lines are of a hole on one atom near the clean slab's middle, which is only 5 Å under its outermost atoms, moved by their initial-state shifts to the mean of that element's atoms there.", "binding_energy_eV": {"Ti 2p3/2": {"r²SCAN": 463.5, "HSE06": 463.84, "PBEsol": 463.03}, "O 1s": {"r²SCAN": 535.65, "HSE06": 535.76, "PBEsol": 535.69}}, "standard_deviation_of_those_atoms'_levels_in_r²SCAN_eV": {"Ti": 0.06, "O": 0.12}, "electronic_permittivity_in_the_slab's_middle_in_r²SCAN": 5.7, "change_of_the_vacuum_level_from_the_clean_face's_in_r²SCAN_eV": -0.55}, "lines": [{"line": "N 1s", "atom": "N1", "which_is": "N in NH3, bonded to 3 H, and to Ti of the surface", "atoms_like_it_with_itself": 1, "bond_lengths_ang": {"H": [1.01, 1.02, 1.02], "surface Ti": [2.27]}, "height_over_the_clean_face's_outermost_heavy_atom_ang": 0.5, "binding_energy_eV": {"r²SCAN": 405.87, "HSE06": 405.99, "PBEsol": 405.76}, "shifts": [{"from": "free NH3's N bonded to 3 H", "eV": {"r²SCAN": 0.35, "HSE06": 0.47, "PBEsol": 0.24}, "initial-state_part_in_r²SCAN_eV": 2.41, "final-state_part_in_r²SCAN_eV": -2.06}], "in_r²SCAN": {"bader_charge_without_and_with_the_hole_e": [-1.22, -1.27], "species'_gain_of_bader_electrons_with_the_hole": 0.18, "correction_for_the_hole's_images_already_included_eV": 2.61}}, {"line": "Ti 2p3/2", "atom": "Ti2", "which_is": "surface Ti bonded to 5 O, and to N of the species", "atoms_like_it_with_itself": 1, "bond_lengths_ang": {"O": [1.82, 1.88, 1.9, 1.98, 2.01], "species N": [2.27]}, "height_over_the_clean_face's_outermost_heavy_atom_ang": -1.6, "binding_energy_eV": {"r²SCAN": 463.44, "HSE06": 463.71, "PBEsol": 463.0}, "shifts": [{"from": "the substrate's own line", "eV": {"r²SCAN": -0.06, "HSE06": -0.13, "PBEsol": -0.03}, "initial-state_part_in_r²SCAN_eV": -0.24, "final-state_part_in_r²SCAN_eV": 0.18}], "in_r²SCAN": {"bader_charge_without_and_with_the_hole_e": [2.31, 2.11], "correction_for_the_hole's_images_already_included_eV": 2.26}}], "agreement_of_the_functionals": {"shifts_whose_sign_they_agree_on": 1, "shifts_whose_sign_they_disagree_on": 0, "other_shifts_within_0.1_eV_of_zero_in_one_or_more": 1, "their_mean_span": "0.16 eV, or 81% of the shifts' mean size"}, "clean_face's_top_atoms'_binding_energies_in_r²SCAN_eV": ["Ti bonded to 5 O, 1.7 Å deep: 463.21"], "structure": {"about": "In Å, with z along the outward normal. The atoms with lines are numbered, and the rest of the species and the slab's nearest atoms follow.", "cell_ang": [[11.325, 0.0, 0.0], [0.0, 11.325, 0.0], [0.0, 0.0, 23.0]], "atoms": ["N1 0.00 0.00 0.00", "Ti2 -0.92 -0.11 -2.07", "H 0.62 0.80 0.06", "H -0.69 0.09 0.74", "H 0.53 -0.85 0.17", "O -1.13 -1.82 -1.49", "O -1.13 1.70 -1.61", "O 0.92 -0.11 -2.55", "O -2.84 -0.08 -2.55", "O -0.96 -0.10 -4.07", "O 2.70 1.57 -1.39", "O 2.82 -1.71 -1.42", "Ti 0.89 -0.08 -4.50", "Ti -2.81 -0.08 -4.49", "Ti 2.83 -0.07 -2.21", "Ti -0.99 -3.50 -2.07", "Ti -1.01 3.36 -2.08"]}, "run_times": ["the ground state of a slab in VASP, in PBEsol and then r²SCAN, with its answer to a field (130 atoms): 1,958 s on 16 vCPUs (AMD EPYC).", "the ground state of a slab in VASP, in PBEsol and then r²SCAN and then HSE06 (130 atoms): 2,681 s on 16 vCPUs (AMD EPYC).", "a core hole of a slab in VASP, in PBEsol and then r²SCAN, 2 runs (130 atoms): 792 to 836 s each on 16 vCPUs (Intel Xeon).", "a core hole of a slab in VASP, in PBEsol and then r²SCAN and then HSE06, 2 runs (130 atoms): 2,866 to 3,277 s each on 16 vCPUs (AMD EPYC, Intel Xeon)."]}